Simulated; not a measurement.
{"formula": "ScMgNiPt", "space_group": "F-43m", "property": "optical response and colour of a metal", "method": {"name": "r²SCAN", "program": "dft", "known_error": "In our tests on 21 metals, its reflectance near 633 nm missed the measured one by 4 percentage points in the median, but by 19 to 28 in copper, TiN and AuAl₂, and in an earlier test by 38 in VN."}, "notes": ["The spectrum is that of independent particles, without local fields or spin–orbit coupling. The free electrons' damping isn't calculated, but taken as 0.1 eV. The transitions between bands are smeared by 0.1 eV, and their lifetimes, which would smooth peaks and dips, are left out.", "A reflectance is a flat surface's at normal incidence, and the colour is that of its mirror reflection in daylight. They and ε are means over polarisations. The film is free-standing and has that mean ε, and the sunlight is AM1.5G. The sphere is far smaller than the wavelength, and a value for a range is a mean over photon energy. The dip is the lowest clear local minimum from 390 to 750 nm, and its place is only rough.", "The lowest plasmon is taken as the first energy at which ε₁ rises through zero with an ε₂ under 2, or under 5 if that zero is sharp. The strongest peak of energy loss can lie far higher. Over 8 eV ε₁ often grazes zero, so the plasmon can be many eV wide, and another zero could have counted. Its energy hasn't been tested against measurement."], "structure": {"cell": {"a": 6.31}, "sites": [["Sc", "4a", 0, 0, 0], ["Mg", "4b", 0.5, 0.5, 0.5], ["Ni", "4c", 0.25, 0.25, 0.25], ["Pt", "4d", 0.75, 0.75, 0.75]], "relaxed_in": "r²SCAN", "starting_structure": "a calculated one from the Alexandria database"}, "values": {"unscreened_plasma_energy_of_free_electrons_eV": 6.28, "lowest_plasmon_eV": 13.4, "interband_onset_eV": null, "reflectance_percent": {"450 nm": 37, "550 nm": 49, "633 nm": 58, "650 nm": 60}, "permittivity_at_633_nm": {"ε1": -5.8, "ε2": 8.7}, "dip_in_reflectance": {"wavelength_nm": 460, "reflectance_percent": 36}, "interband_ε2": {"0.5 eV": 93, "0.75 eV": 24, "1 eV": 16, "1.25 eV": 9.3, "1.5 eV": 7.2, "2 eV": 8.1, "3 eV": 9.9, "5 eV": 7.0}, "plasmonic_quality_−ε1/ε2_at_633_nm": 0.67, "colour_CIELAB": {"L*": 76, "a*": 4, "b*": 13, "C*": 14}, "sunlight_absorbed_by_an_opaque_piece_percent": 33, "daylight_through_a_10_nm_film_percent": 45, "absorption_of_a_small_sphere_in_water_um2_per_um3": {"400 to 700 nm": 27, "700 to 1350 nm": 5.3}, "mean_interband_ε2_from_800_to_2500_nm": 21}, "ground_state": {"method": "r²SCAN", "program": "dft", "energy_above_hull_meV_per_atom": 47, "magnetic_order": "none"}, "notes_on_the_results": {"notes": ["The mean ε₁ first rises through zero at 2.57 eV, but with an ε₂ of 7.6 that is too damped to count as a plasmon. The lowest zero that is sharp, or has little loss, is the plasmon at 13.40 eV.", "Up to 8 eV, the mean ε₂ of the transitions between bands has local peaks of 9.9 at 3.0 eV, 12 at 4.4 eV and 7.6 at 6.4 eV. It is already over 1 at 0.3 eV, the lowest energy that is looked at, so no onset is given. A clear window, in which it stays under 1 just above the plasmon, is looked for only where the plasmon lies under 5 eV.", "Between 0.5 and 5 eV, a small sphere of it in water absorbs with its most prominent peak at 3.32 eV, where its cross-section for each volume is 40 μm² per μm³ and ε is −0.19 + 7.4i. By 5 eV that cross-section has risen further, to 77. The sphere's plasmon needs ε₁ near −3.5 and a small ε₂."]}, "run_times": {"this_property": ["r²SCAN single point with independent-particle optics (4 atoms, 1,024 k-points, 65 bands, k·p interpolation between the k-points): 23 s on 4 vCPUs (AMD EPYC)."]}}